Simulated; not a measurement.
{"formula": "RbNa7Co2O6", "space_group": "C2/m", "property": "lattice thermal conductivity", "of": {"temperature_K": 600}, "method": {"name": "the phonons' Boltzmann equation with three-phonon, four-phonon and isotope scattering but none by spins, and wave-like tunnelling between branches, on forces from r²SCAN+U", "program": "The DFT code, phono3py 4.13 and FourPhonon 1.3, with our own scripts for the force constants", "known_error": "In our tests near 300 K, some in PBEsol, crystals that were too anharmonic for this method or had imaginary modes came out at 0.3 to 4 times the measured value."}, "notes": ["Wavevectors q are in the reciprocal axes of the conventional cell.", "The remaining notes are on the crystal's structure and ground state.", "In our tests on oxides, the gap in r²SCAN with a U missed measured ones by 0.5 eV on average, and was about as often too wide as too narrow.", "r²SCAN+U can choose the wrong magnetic order, or give one to a crystal that really has none."], "caution": "Some of these results are doubtful; see the notes after them.", "structure": {"cell": {"a": 10.708, "b": 4.357, "c": 10.724, "beta": 91.92}, "sites": [["Rb", "2a", 0, 0, 0], ["Na", "2d", 0, 0.5, 0.5], ["Na", "4i", 0.1439, 0, 0.7189], ["Na", "4i", 0.2361, 0, 0.4063], ["Na", "4i", 0.2743, 0, 0.1055], ["Co", "4i", 0.4136, 0, 0.7605], ["O", "4i", 0.3156, 0, 0.8968], ["O", "4i", 0.3236, 0, 0.6045], ["O", "4i", 0.4163, 0, 0.2734]], "relaxed_in": "r²SCAN+U (U = 2.3 eV on Co)", "starting_structure": "a measured one from the Crystallography Open Database"}, "values": {"conductivity_W_per_m_K": null}, "ground_state": {"method": "r²SCAN+U", "program": "dft", "energy_above_hull_meV_per_atom": 0, "magnetic_order": "antiferromagnetic"}, "notes_on_the_results": {"notes": ["The conductivity isn't settled, since in displacements as large as thermal motion's at 600 K the cubic forces are 39.5% of the harmonic ones, and we trust force constants of the lattice at rest only up to 30%. The fitted force constants give no imaginary phonon.", "Its phonons' widths are on average 15.6% of their frequencies, counting none as over 100%, where we trust this perturbation theory only up to 8%. Without four-phonon scattering, whose calculated rates are unsure once they are so high, the mean width would be 9.9%. The solution itself came to 0.97 W/(m K), as a mean over directions. That and the figures below may be far off, and count as no values. In our tests, crystals that were too anharmonic mostly came out at 0.4 to 0.9 times their measured conductivities, but CuI at 4 times. The force constants were fitted to the forces in 46 randomly displaced supercells, with Born charges found by perturbation theory with PBEsol+U, on the crystal as relaxed in that, with a U of 3.32 eV on Co.", "By direction, the solution came to 0.91 W/(m K) along a, 1.04 along b and 0.97 along c, and its principal values are 0.89, 0.99 and 1.04. The lowest lies 24° from the normal to b and c.", "The forces are those of the antiferromagnetic state that was calculated, at 0 K. Its spins or orbitals then have less symmetry than the crystal, so the fit averages the force constants over their domains, and misses the harmonic forces by 0.8%. Heat that the spins carry is left out, and so is their scattering of phonons. That scattering would lower the lattice's part, above all where the spins are disordered. In our test at 300 K, MnF₂, MnO and MnTe, and NiO and Fe₂O₃ with a U, came out at 0.7 to 1.4 times their measured conductivities, but Cr₂O₃ at 3.4 times.", "The heat capacity is 2.55 MJ/(m³ K). In displacements as large as classical thermal motion's, the cubic forces are 40% of the harmonic ones. The strongest bonds set that figure, which says little of a loosely held atom. Over all the modes, most of which carry little heat, the phonons' widths are on average 15.6% of their frequencies, and would be 9.9% without four-phonon scattering. Four-phonon collisions make 28% of the scattering of those that carry the heat.", "Half of the heat is carried by phonons below 84 cm⁻¹, and nine tenths below 324, in a spectrum that reaches 671 and whose widest gap runs from 431 to 479. Half is carried by free paths of over 0.95 nm, in modes that hold 3.3% of the heat capacity. Half is carried by phonons that are faster than 2.0 km/s, and half by those that live longer than 0.53 ps. These medians follow whichever modes still carry the heat, so more scattering can raise them.", "By frequency, in steps of 50 cm⁻¹ from zero, the shares of the heat are 36, 18, 10, 13, 6, 4, 3, 3 and 1%, with 4% above 450. By branch, counted from the lowest at each wavevector, the first 6 carry 19, 12, 9, 5, 4 and 3%, and the other 42 together 49%.", "These are the 8 modes with the largest shares of the heat on this mesh of 450 wavevectors, each with its number of equivalent wavevectors, its frequency, speed and lifetime, and their joint share: branch 1 at q = (0, 0, 1/5), ×2, 15 cm⁻¹, 2.5 km/s, 31 ps, 5.6%; branch 3 at q = (0, 0, 1/5), ×2, 34 cm⁻¹, 4.9 km/s, 3.0 ps, 2.1%; branch 2 at q = (1/5, 0, 0), ×2, 19 cm⁻¹, 2.9 km/s, 6.1 ps, 1.5%; branch 2 at q = (1/5, 1/9, 0), ×4, 28 cm⁻¹, 2.5 km/s, 3.6 ps, 1.4%; branch 1 at q = (1/5, 1/9, 0), ×4, 25 cm⁻¹, 2.2 km/s, 4.5 ps, 1.4%; branch 2 at q = (0, 1/9, 0), ×2, 21 cm⁻¹, 2.4 km/s, 5.0 ps, 1.3%; branch 3 at q = (1/5, 0, 0), ×2, 31 cm⁻¹, 4.4 km/s, 2.3 ps, 1.3%; branch 1 at q = (0, 1/9, 0), ×2, 18 cm⁻¹, 2.0 km/s, 7.2 ps, 1.3%. The modes nearest Γ also stand for the longer waves that the mesh misses, so their shares, and those of the lowest frequencies, depend on the mesh. The four-phonon rates are sampled at random, so the lifetime and share of a mode that is scattered mostly that way can be far off.", "It would be 20% higher without four-phonon scattering, the same with one isotope of each element, and the same by relaxation times, which treat every collision as resisting the flow. Tunnelling between modes gives 58% of it, or 0.56 W/(m K), which is left out of the shares of the heat above. Our own correction for the longest sound waves, which phono3py's mesh samples poorly, gives 4% of the conductivity. In grains of 100 nm, whose walls scatter every phonon, it is 0.94 W/(m K), or 97% as much. That includes 0.56 W/(m K) of tunnelling, which was calculated again with the walls' scattering added to the modes' widths. Of the heat in those grains, tunnelling aside, half is carried below 96 cm⁻¹ and nine tenths below 335, and the lowest three branches carry 35%. With tunnelling, the conductivity within such a grain is 0.89 W/(m K) along a, 1.02 along b and 0.92 along c. Tunnelling isn't calculated again for the mean values without four-phonon scattering and with one isotope of each element, but is held at 0.56 W/(m K).", "By the fitted force constants, the lowest optical mode at Γ is 45 cm⁻¹, with 74% of its kinetic energy on Rb and 10% on Na; and the lowest mode of the waves that double the cell, at q = (0, 0, 1/2), is 34 cm⁻¹, moving the atoms mostly along b, with 59% of its kinetic energy on Rb, 17% on Co, 13% on Na and 10% on O. Under 40 cm⁻¹ the fit can be off by tens of cm⁻¹, and can hide a weak instability. A mode can be low because its atoms are heavy, so these shares needn't show which atom is held most loosely.", "At 600 K its phonons are strongly damped. Heat then also shifts their frequencies, which is left out, and can change the value by a third or more.", "A separate calculation of its harmonic spectrum, by frozen waves, found no imaginary mode at its own wavevectors."]}, "run_times": {"this_property": ["Drawing of randomly displaced supercells: 2 s on 4 vCPUs (AMD EPYC).", "r²SCAN+U single point, 50 runs (spin-polarised): from 73 s (96 atoms, 6 k-points) to 7.7 min (160 atoms, 2×2×2 k-mesh) on 16 vCPUs (AMD EPYC), summing to 2.3 h.", "PBEsol+U single point, 3 runs (32 atoms, spin-polarised): from 11 s (24 k-points) to 41 s (105 k-points) on 16 vCPUs (AMD EPYC), summing to 64 s.", "PBEsol+U search for the lowest filling of the orbitals (32 atoms, 8 k-points, spin-polarised, light settings): 84 s on 4 vCPUs (AMD EPYC).", "PBEsol+U relaxation (32 atoms, 24 k-points, spin-polarised, 7 steps): 28 s on 16 vCPUs (AMD EPYC).", "PBEsol+U single point with band energies, 2 runs (32 atoms, 105 k-points, spin-polarised): 53 s (bands at 23 k-points) and 95 s (bands at 117 k-points) on 16 vCPUs (AMD EPYC).", "PBEsol+U DFPT permittivity and Born charges with their ground state (32 atoms, 60 k-points, 240-point k-mesh for the field's response in a reduced basis, spin-polarised): 16 min on 32 vCPUs (Intel Xeon).", "phono3py and FourPhonon, phonon Boltzmann transport with three-phonon scattering and randomly sampled four-phonon processes, after a fit of force constants to given forces (16 atoms, 450 three-phonon q-points): 4.4 min on 16 vCPUs (Intel Xeon).", "Together these used 48 vCPU-hours."]}}